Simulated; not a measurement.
{"formula": "Cu3Al", "space_group": "P4/mmm", "property": "Bader charges", "method": {"name": "r²SCAN, with Bader's analysis of the density", "program": "our DFT code", "known_error": "In our tests on over 100 crystals, our DFT code's and VASP's mean charges of an element differed by 0.01 e in the median, and by about 0.3 e at most, in perchlorates, where our DFT code's match a calculation with all the electrons."}, "notes": ["Sites are numbered by element in the order of the structure's list, and are given only where an element's atoms differ by 0.05 e or more.", "A Bader charge is not an oxidation state: in a salt it's usually smaller, and in an alloy it also counts how the atoms share the space.", "Our own script averages the atoms' charges, and gives any maximum of the density on a bond between two like atoms of a non-metal or metalloid to those atoms.", "Electrons between the atoms, as in an electride, count as an atom's unless the density has a maximum there."], "structure": {"cell": {"a": 2.972, "c": 5.489}, "sites": [["Cu", "1a", 0, 0, 0], ["Cu", "2h", 0.5, 0.5, 0.2439], ["Al", "1b", 0, 0, 0.5]], "relaxed_in": "r²SCAN", "starting_structure": "a calculated one from the Alexandria database"}, "values": {"mean_charges_e": {"Cu": -0.53, "Al": 1.59}, "charges_of_unlike_sites_e": {"Cu1": -0.13, "Cu2": -0.73}, "mean_basin_volumes_Å3": {"Cu": 13.7, "Al": 7.3}}, "ground_state": {"method": "r²SCAN", "program": "our DFT code", "energy_above_hull_meV_per_atom": 52, "magnetic_order": "none"}, "notes_on_the_results": {"notes": ["The remaining notes are on the crystal's structure and ground state.", "The crystal lies 52 meV per atom above another structure of this formula, one from the Materials Project in space group Pmmn."]}, "run_times": {"this_property": ["Our DFT code, r²SCAN single point with Bader charges (4 atoms, 4,332 k-points): 22 s on 4 vCPUs (AMD EPYC)."]}}